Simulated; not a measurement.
{"what": "The passage of one Cd atom through graphene with a single C vacancy.", "series": ["Metals through graphene with a single C vacancy (the metal changes)", "Cd through openings in graphene (the opening changes)"], "method": "Plane-wave PAW DFT in our DFT code, with a smooth cutoff about 390 eV, Gaussian smearing of 0.05 eV, a dipole correction and a search for lower electronic states at each minimum and top. Structures, and every value that names no other method, are from r²SCAN+rVV10 on a shifted 2×2 k-mesh, at its own lattice constant. The values of HSE06+rVV10, rev-vdW-DF2, RPBE are single points at those structures, and not their own minima or saddles. HSE06's rVV10 has our DFT code's own fitted damping. RPBE has no dispersion. Each value under energies includes the change that r²SCAN+rVV10 gave on a shifted 4×4 k-mesh. The periodic cell is neutral, with one guest, and the sheet free-standing, with no substrate, metal film or field. Energies are static, with no zero-point or thermal terms, and with collinear spin and no spin–orbit coupling.", "search": "The learned potential PET-MAD-S 1.6 proposed the structures: it dropped the atom on up to ten spots of each face (or of one, where they're alike) and put it at 16 random places in the sheet, all within 2.3 Å of the defect's middle, and relaxed 14 ways through, of which 1 had its minima relaxed in DFT. The minima and tops given here were then relaxed in r²SCAN+rVV10, with every atom free and the cell fixed, the tops by a climbing elastic band. The atom was also dropped into the widest channel in r²SCAN+rVV10 itself. The path is the lowest over all those hops, which may be joined through copies by symmetry. Hops that looked far lower than the highest weren't climbed. No path was tried on which the atom stays behind in place of one of the sheet's, so a lower route may exist. The landings and the path were chosen on the coarser k-mesh. In choosing the deepest minimum, one more within 0.15 eV of the lowest was also compared on the finer one.", "lab_check": "The barriers are unchecked, as we found no measured one for a metal's passage through a known opening. Against related measurements, mostly on supported sheets or bulk crystals, r²SCAN+rVV10 missed two of our marks. Taking a top under the free atom's energy plus 0.3 eV as passable, it gave 4 of 5 reported outcomes (3 of them inferred with DFT's help), but not the only one that was blocked, Au at bilayer silica. For K on graphene it gave a binding 46% (0.46 eV) stronger, and a height just over 7% lower, than those on graphite, against marks of 25% and 7%. It met our marks on 6 bond lengths in graphene's holes (1.2% off on average; 4 are EXAFS fits of N-doped carbon powders) and on adatoms' sites and magnetism (5 of 6 right, but not Co's site).", "known_errors": "The search can miss a lower path or minimum. A second one, with other random starts and twice the effort, moved 5 of 58 random cases' barriers by over 0.1 eV: one down by 0.4 eV (53%), and four up by 8 to 14%. Another learned potential led DFT to a barrier over 0.1 eV lower in 2 of 27 (by 4 to 5%), and to such a deeper minimum in 1 of 28 (by 7% of its binding). Cells about twice as large moved 10 barriers by 0.05 eV on average (1.5% of their mean, but 45% of the smallest), and their binding energies by up to 7%, though the cases that depend most on the k-mesh weren't among them. In 4 cases VASP, on the same structures, differed by up to 0.02 eV in the barrier (at most 8%) and up to 0.13 eV in the binding energy (29% of that one).", "definitions": "A minimum counts if the guest has pulled none of the sheet's atoms from its place and lies within 3.1 Å of the defect's axis, or else only where no other was found. A landing is the lowest such one that an atom dropped from that side relaxed into, which can lie within the sheet, or at which the proposed paths stopped at over 0.5 Å from the middle on that side, if the way from there has the same top. A barrier is the path's top over that landing, so it leaves out the energy to get away again afterwards. The binding energy is the free atom's and the empty sheet's, less that of the deepest minimum that counts, which needn't lie on the path. A height is over the sheet's middle plane, as that lies about the atom. The solid metal is hcp Cd.", "empty_sheet": {"cell": "C71", "unstrained_lattice_constant_A": 2.455, "faces_are_alike": true, "widest_straight_channel_radius_to_the_nuclei_A": 1.4, "buckling_A": 0.01, "cell_moment_muB": {"r²SCAN+rVV10": 2.0, "HSE06+rVV10": 2.0, "rev-vdW-DF2": 1.86, "RPBE": 1.96}, "work_function_of_the_upper_face_eV": 4.51, "about": "This is the lowest form that was found from starts near the plain cut. One whose atoms have hopped to other sites could be lower.", "largest_move_as_the_opening_relaxed_A": 0.2}, "free_atom_moment_muB": {"r²SCAN+rVV10": 0.0, "HSE06+rVV10": 0.0, "rev-vdW-DF2": 0.0, "RPBE": 0.0}, "energies": {"barrier_from_above_eV": {"r²SCAN+rVV10": 4.11, "HSE06+rVV10": 4.1, "rev-vdW-DF2": 4.26, "RPBE": 4.61}, "binding_energy_eV": {"r²SCAN+rVV10": 0.56, "HSE06+rVV10": 0.53, "rev-vdW-DF2": 0.37, "RPBE": -0.03}, "top_over_the_free_atom_eV": {"r²SCAN+rVV10": 3.54, "HSE06+rVV10": 3.58, "rev-vdW-DF2": 3.89, "RPBE": 4.64}, "deepest_minimum_over_the_solid_metal_eV": {"r²SCAN+rVV10": 0.76}, "top_over_the_solid_metal_eV": {"r²SCAN+rVV10": 4.87}, "deepest_minimum_over_an_adatom_on_the_perfect_sheet_eV": {"r²SCAN+rVV10": -0.39, "HSE06+rVV10": -0.35, "rev-vdW-DF2": -0.23, "RPBE": -0.09}, "top_over_an_adatom_on_the_perfect_sheet_eV": {"r²SCAN+rVV10": 3.72, "HSE06+rVV10": 3.75, "rev-vdW-DF2": 4.03, "RPBE": 4.52}}, "agreement": {"barrier_from_above": "The 4 functionals span 0.51 eV (12% of r²SCAN+rVV10's value), and agree on the sign.", "binding_energy": "The 4 functionals span 0.59 eV (105% of r²SCAN+rVV10's value), and differ in sign.", "top_over_the_free_atom": "The 4 functionals span 1.10 eV (31% of r²SCAN+rVV10's value), and agree on the sign."}, "rates": {"about": "log₁₀ of the passages a second of an atom at the upper landing, by Arrhenius's law with an assumed, and not calculated, attempt frequency of 10¹³ per second. It leaves out getting away on the far side, and the atom's leaving by easier ways.", "at_100_C": {"r²SCAN+rVV10": -42.5, "HSE06+rVV10": -42.4, "rev-vdW-DF2": -44.5, "RPBE": -49.3, "spread_in_decades": 6.9}, "at_400_C": {"r²SCAN+rVV10": -17.8, "HSE06+rVV10": -17.7, "rev-vdW-DF2": -18.9, "RPBE": -21.5, "spread_in_decades": 3.8}}, "landing_from_above": {"height_A": 2.25, "nearest_neighbours_A": {"C": [2.31]}, "guest_hirshfeld_moment_muB": 0.67, "guest_bader_charge_e": 0.41, "largest_move_of_a_sheet_atom_A": 0.69, "cell_moment_muB": {"r²SCAN+rVV10": 2.0, "HSE06+rVV10": 2.0, "rev-vdW-DF2": 2.0, "RPBE": 2.0}, "work_function_of_the_upper_face_eV": 4.27}, "top_of_the_path": {"height_A": -0.06, "nearest_neighbours_A": {"C": [1.92, 1.93, 1.93]}, "guest_hirshfeld_moment_muB": 0.24, "guest_bader_charge_e": 0.88, "largest_move_of_a_sheet_atom_A": 1.07, "cell_moment_muB": {"r²SCAN+rVV10": 2.0, "HSE06+rVV10": 2.0, "rev-vdW-DF2": 1.99, "RPBE": 1.99}, "work_function_of_the_upper_face_eV": 4.42, "energy_of_bending_the_sheet_alone_eV": 3.69}, "path": {"about": "From above to below, in r²SCAN+rVV10, without the finer mesh. Energies count from the landing from above, and the images' include the smearing's entropy.", "steps": [{"minimum_eV": 0.0, "height_A": 2.25, "nearest_neighbours_A": {"C": [2.31]}}, {"hop": "climbed", "top_eV": 4.11, "images_height_A": [2.25, 1.88, 1.85, 1.78, 1.12, -0.06, -1.37, -2.07, -2.25], "images_eV": [0.0, 0.12, 0.2, 0.61, 1.95, 4.11, 1.5, 0.32, 0.0], "images_cell_moment_muB": [2.0, 2.0, 2.0, 2.0, 2.0, 2.0, 2.0, 2.0, 2.0]}, {"minimum_eV": 0.0, "height_A": -2.25, "nearest_neighbours_A": {"C": [2.31]}}], "crosses_this_far_from_the_axis_A": 0.2}, "structures": {"about": "Cartesian positions in Å, from r²SCAN+rVV10, of the guest and of 24 of the sheet's atoms about its way.", "cell": [[14.728, 0.0, 0.0], [-7.364, 12.755, 0.0], [0.0, 0.0, 14.0]], "empty": ["C 1.19 -0.51 0.00", "C -1.14 1.99 0.00", "C 0.15 1.29 0.00", "C -1.18 3.46 0.00", "C 1.15 -1.98 0.00", "C 2.40 -2.75 0.00", "C 2.46 0.05 0.00", "C 3.68 -0.68 0.00", "C 1.28 2.10 0.00", "C 2.53 1.46 0.00", "C 0.02 4.21 0.00", "C 1.25 3.53 0.00", "C 3.66 -2.09 0.00", "C 3.73 2.15 0.00", "C -3.73 -0.74 0.00", "C -3.72 -2.15 0.00", "C -2.50 -2.86 0.00", "C -2.50 -0.04 0.00", "C -1.37 -0.79 0.00", "C -3.65 2.10 0.00", "C -2.43 1.38 0.00", "C 0.00 -4.21 0.00", "C -1.28 -2.15 0.00", "C -0.02 -2.79 0.00"], "landing_from_above": ["Cd -0.04 -0.02 2.39", "C 1.18 -0.49 -0.02", "C -1.14 1.97 0.05", "C 0.17 1.27 -0.02", "C -1.18 3.45 0.00", "C 1.14 -1.97 0.05", "C 2.40 -2.74 0.00", "C 2.46 0.06 -0.08", "C 3.68 -0.68 -0.08", "C 1.29 2.10 -0.09", "C 2.54 1.46 -0.12", "C 0.02 4.21 -0.06", "C 1.25 3.52 -0.09", "C 3.65 -2.09 -0.05", "C 3.74 2.16 -0.14", "C -3.73 -0.74 0.18", "C -3.73 -2.15 0.15", "C -2.50 -2.86 0.18", "C -2.51 -0.05 0.35", "C -1.38 -0.80 0.68", "C -3.65 2.10 0.08", "C -2.43 1.36 0.18", "C -0.01 -4.21 0.08", "C -1.29 -2.15 0.35", "C -0.04 -2.78 0.17"], "top_of_the_path": ["Cd 0.05 -0.18 -0.16", "C 1.44 -0.85 0.98", "C -1.23 2.21 -0.60", "C 0.06 1.71 -0.54", "C -1.24 3.60 -0.33", "C 1.28 -2.17 0.48", "C 2.49 -2.88 0.31", "C 2.53 -0.03 0.62", "C 3.74 -0.72 0.41", "C 1.25 2.19 -0.03", "C 2.45 1.41 0.33", "C 0.00 4.28 -0.11", "C 1.25 3.60 0.03", "C 3.71 -2.14 0.35", "C 3.68 2.12 0.27", "C -3.75 -0.73 -0.43", "C -3.72 -2.14 -0.23", "C -2.50 -2.88 -0.15", "C -2.55 -0.06 -0.79", "C -1.49 -0.95 -1.03", "C -3.68 2.12 -0.46", "C -2.46 1.42 -0.70", "C 0.00 -4.24 0.09", "C -1.28 -2.19 -0.37", "C 0.00 -2.83 0.07"]}, "run_times": ["relaxation with r²SCAN+rVV10 in our DFT code (2 atoms): 4 s on 8 vCPUs (AMD EPYC).", "starting structures, relaxed by the learned potential PET-MAD-S 1.6 (71 atoms): 60 s on 4 vCPUs (AMD EPYC).", "r²SCAN+rVV10 relaxations in our DFT code, with searches for lower electronic states, 20 runs (71 to 72 atoms): 144 to 660 s each on 16 vCPUs (AMD EPYC, Intel Xeon, Intel Xeon Platinum 8488C).", "a search for resting places and paths, by the learned potential PET-MAD-S 1.6 (72 atoms): 456 s on 8 vCPUs (AMD EPYC).", "r²SCAN+rVV10 climbing elastic band in our DFT code, with a search for lower electronic states at its top (72 atoms): 774 s on 16 vCPUs (AMD EPYC).", "single points in our DFT code, with searches for lower electronic states, by r²SCAN+rVV10, rev-vdW-DF2, RPBE, 5 runs (1 to 72 atoms): 16 to 1,286 s each on 16 vCPUs (AMD EPYC, AMD EPYC 9755, Intel Xeon).", "HSE06+rVV10 single point in our DFT code, started from r²SCAN+rVV10's, with searches for lower electronic states, 2 runs (72 atoms): 834 to 1,962 s each on 16 vCPUs (Intel Xeon).", "single points in our DFT code, with searches for lower electronic states, by r²SCAN+rVV10 (71 atoms): 368 s on 16 vCPUs (Intel Xeon).", "HSE06+rVV10 single point in our DFT code, started from r²SCAN+rVV10's, with searches for lower electronic states (1 atoms): 13 s on one H100.", "HSE06+rVV10 single point in our DFT code, started from r²SCAN+rVV10's, with searches for lower electronic states (71 atoms): 18 s on one H200.", "r²SCAN+rVV10 relaxation of the solid metal in our DFT code (2 atoms): 7 s on 8 vCPUs (AMD EPYC)."]}